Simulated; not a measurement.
{"material": "amorphous Hf₅₂Ba₃₂Al₁₆ oxide", "nominal_atomic_percent": {"Al": 6.15, "Ba": 12.31, "Hf": 20.0, "O": 61.54}, "how_its_cells_were_made": "The learned potential PET-MAD-S 1.6 cooled 6 melts of about 99 atoms (starting temperature 4500 K) at 98 to 99 K/ps, with its pressure corrected to DFT's, to 45% of their starting temperature, and then to 300 K in a few ps. VASP, in r²SCAN+rVV10 without spin, then relaxed each glass's atoms and volume at 0 K. Springs kept the hot anions from pairing. So fast a quench leaves more disorder than a real glass has, and the composition may really crystallise or unmix.", "cell": "Number 2 of 6. One cell's values scatter about the glass's.", "atoms_in_the_cell": {"Al": 6, "Ba": 12, "Hf": 20, "O": 61}, "structure": {"method": "A learned potential's quench, last relaxed in r²SCAN+rVV10 by our DFT code.", "cubic_cell_side_angstrom": 11.448, "positions_angstrom": {"Al": [[1.7, 10.42, 5.73], [6.72, 4.03, 3.92], [8.4, 1.87, 3.3], [8.31, 0.35, 0.71], [10.87, 0.07, 4.4], [8.14, 6.3, 11.43]], "Ba": [[1.13, 4.46, 7.74], [0.25, 2.79, 5.06], [5.73, 5.72, 8.7], [0.8, 0.55, 10.44], [4.63, 10.24, 9.84], [10.83, 7.63, 5.26], [10.61, 8.53, 1.52], [2.88, 7.37, 6.62], [4.31, 6.1, 1.25], [9.29, 3.17, 9.65], [7.09, 1.52, 7.15], [2.86, 10.31, 2.21]], "Hf": [[5.59, 1.17, 3.91], [10.91, 2.24, 1.58], [8.69, 4.68, 6.26], [6.57, 8.82, 1.34], [8.0, 10.32, 4.17], [6.61, 3.34, 0.75], [3.35, 1.42, 7.24], [9.27, 4.88, 2.62], [4.64, 10.19, 5.78], [7.12, 9.13, 7.17], [0.99, 4.95, 11.17], [1.62, 8.24, 10.01], [7.17, 7.03, 3.96], [3.01, 2.59, 1.92], [10.35, 7.0, 8.8], [3.74, 4.25, 5.14], [8.86, 9.41, 9.87], [1.48, 5.43, 3.32], [10.1, 10.59, 7.2], [3.72, 2.88, 9.97]], "O": [[9.09, 6.13, 4.18], [5.81, 10.49, 4.16], [5.69, 7.69, 2.8], [7.27, 1.61, 11.42], [0.39, 9.69, 6.63], [2.62, 2.86, 6.17], [2.94, 9.43, 4.93], [8.92, 3.0, 1.8], [10.02, 10.04, 4.1], [7.0, 9.04, 9.17], [9.61, 6.22, 7.13], [10.2, 1.38, 3.42], [3.41, 8.01, 9.24], [4.69, 0.87, 5.7], [5.33, 8.39, 6.47], [10.88, 8.79, 10.07], [8.82, 7.27, 10.14], [8.07, 8.75, 2.74], [3.23, 1.74, 11.41], [1.37, 6.93, 0.0], [7.47, 4.15, 7.67], [2.13, 2.01, 8.74], [9.27, 8.74, 7.84], [2.86, 10.92, 7.02], [10.92, 5.32, 9.74], [2.06, 4.56, 1.4], [10.55, 0.66, 6.05], [2.04, 9.91, 10.99], [0.69, 7.19, 3.0], [5.38, 3.17, 4.75], [4.73, 3.62, 1.61], [0.82, 7.27, 8.29], [4.78, 1.87, 8.52], [1.03, 5.39, 5.27], [6.71, 2.5, 2.78], [8.46, 3.53, 4.38], [5.34, 3.87, 10.56], [9.58, 11.2, 9.02], [11.17, 4.15, 2.77], [4.99, 9.8, 0.87], [10.02, 0.76, 0.49], [5.86, 10.69, 7.37], [1.15, 11.42, 4.42], [11.38, 3.2, 11.32], [9.4, 6.29, 1.22], [2.45, 3.41, 3.69], [7.58, 0.96, 4.67], [7.99, 0.16, 2.43], [6.68, 5.45, 5.11], [3.88, 5.12, 6.93], [2.48, 4.52, 10.0], [7.11, 5.09, 2.49], [1.25, 1.43, 1.76], [7.8, 4.63, 11.12], [4.04, 1.04, 2.72], [7.71, 8.43, 5.26], [3.41, 5.83, 3.89], [10.07, 3.5, 6.97], [6.64, 7.21, 0.23], [8.09, 10.08, 0.17], [8.28, 10.61, 6.32]]}}, "density": {"method": "The volume that VASP's r²SCAN+rVV10 gave after the learned potential's quench.", "known_error": "It was 4% from the measured density (root mean square) in 45 oxide glasses and dense films.", "g_per_cm3": 7.03}, "thermal_conductivity": {"method": "Calculated by the harmonic theory of Allen and Feldman, in r²SCAN+rVV10 without spin, by our plane-wave PAW DFT code. That relaxed the cell's atoms again at its volume, to 0.003 eV/Å, and found its force constants by perturbation theory, at 500 eV and Γ. They were interpolated to 4×4×4 wavevectors, with the long-ranged forces of the Born charges. A mode's diffusivity sums its couplings to the others by the heat flux, and we gave that sum's delta function a Gaussian's standard deviation of 1 meV, which is four spacings of the lower half of the modes. The modes have Bose–Einstein statistics, and the structure is frozen at every temperature. Anharmonicity, the long free paths of sound waves, any electrons' heat and a film's interfaces are left out.", "known_error": "It usually reads low, and it failed its check on films. For about 55 bulk oxide glasses at room temperature, it gave a median 0.8 of the measured value, and 0.65 to 1.1 for eight in ten. About a quarter of those were measured as diffusivities, which we multiplied by our own heat capacities. For 19 oxide and nitride films the median was 0.8 too, but that range was 0.5 to 1.6, and it predicted the changes between one laboratory's films no better than assuming none. In–Zn and In–Ga–Zn oxides read 0.45 to 0.75, and no oxide of Hf or Zr could be checked. Other temperatures are nearly unchecked, and the cold values can be much lower still, as Si₃N₄'s was at 100 K.", "at_300_k_w_per_m_k": 0.55, "along_x_y_and_z_at_300_k_w_per_m_k": [0.557, 0.534, 0.559], "by_temperature_w_per_m_k": {"100 K": 0.298, "150 K": 0.39, "200 K": 0.461, "250 K": 0.512, "300 K": 0.55, "400 K": 0.597, "500 K": 0.623, "600 K": 0.639}}, "dielectric_response": {"method": "Perturbation theory in r²SCAN+rVV10 by our DFT code, on a shifted 2×2×2 mesh, with the ions' part from the harmonic modes at Γ. One soft mode can dominate that part in a cell.", "known_error": "These weren't themselves checked against measurements. In 356 oxide cells both constants were a median 2% above those of a method in VASP, whose static constant erred by about 25% against measured oxides. That one was 1.6 to 1.8 times too high for five of nine films with much La or Zr, and only 0.4 to 0.6 of the four highest measured constants, those of Nb₂O₅, SrTa₂O₆, LaLuO₃ and a bismuth borate.", "electronic_dielectric_constant": 3.64, "static_dielectric_constant": 15.5, "mean_born_charges_e": {"Al": 2.79, "Ba": 2.76, "Hf": 4.47, "O": -2.28}}, "run_times": ["r²SCAN+rVV10 relaxation, perturbation theory with a field and Allen–Feldman sums in our DFT code (99 atoms): 855 s on 16 vCPUs (AMD EPYC)."]}